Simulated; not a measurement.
{"formula": "CdBe2Se3", "space_group": "Fdd2", "property": "point defect", "of": {"defect": "In on Cd's site"}, "method": {"name": "HSE06 supercell at one k-point, with the atoms held where r²SCAN left them after a search in PBEsol, and corrected for its size", "program": "VASP 6.6.1, with our DFT code for the band gap and the permittivities, and pydefect 0.10.1 for the correction"}, "notes": ["Charges from +1 to −1 were calculated, in a supercell of 72 atoms whose images lie 10.8 Å apart. There, at one mean-value k-point, away from Γ, VASP relaxed twelve defect structures with PBEsol, and then, with r²SCAN, the best at each charge that the defect held. A relaxation stops, often at its first step in the second functional, once it is predicted to gain under 4 meV more in the first or 8 meV in the second, and that gain is counted. One that runs out of steps may have up to 50 meV left. The size correction (after Kumagai and Oba) uses a static permittivity of 8.8 to 9.3 by axis.", "Only the nearest neighbours are listed, so longer bonds may be left out.", "The remaining notes are on the crystal's structure and ground state.", "The gap in r²SCAN is typically 20 to 30% too narrow, by our tests."], "caution": "Some of these results are doubtful; see the notes after them.", "values": {"host_band_gap_eV": 3.34, "stable_charges": [1, 0, -1], "transition_levels": [{"charges": "+1/0", "above_valence_band_eV": 2.64, "below_conduction_band_eV": 0.71}, {"charges": "0/-1", "above_valence_band_eV": 2.65, "below_conduction_band_eV": 0.69}]}, "structure": {"cell": {"a": 7.817, "b": 23.376, "c": 10.769}, "sites": [["Cd", "16b", 0.0056, 0.172, 0], ["Be", "8a", 0, 0, 0.0007], ["Be", "8a", 0, 0, 0.4989], ["Be", "16b", 0.0016, 0.1649, 0.4972], ["Se", "16b", 0.0033, 0.2635, 0.1389], ["Se", "16b", 0.0268, 0.4243, 0.6218], ["Se", "16b", 0.0283, 0.082, 0.6102]], "relaxed_in": "r²SCAN", "starting_structure": "a calculated one from the Alexandria database"}, "ground_state": {"method": "r²SCAN", "program": "our DFT code", "energy_above_hull_meV_per_atom": 52, "magnetic_order": "none"}, "notes_on_the_results": {"notes": ["VASP then ran HSE06 on four of the defect's structures and on the perfect cell, with the atoms held. Those are the states that were stable in r²SCAN or might become so, and the hybrid hasn't tested any other charge. The valence-band top is the perfect cell's highest level, moved by r²SCAN's step from its k-point to the true top, and the gap of 3.3 eV is HSE06's by our DFT code.", "As the Fermi level rises through the gap, the defect's charge goes from +1 to 0, then −1. (+1/0) lies 2.64 eV above the valence-band top and 0.71 eV below the conduction-band bottom. (0/−1) lies 2.65 eV above the valence-band top and 0.69 eV below the conduction-band bottom.", "Counting from the valence-band top, the study from r²SCAN's energies, in the same gap, has (+1/0) at 2.28 eV; (0/−1) unsettled at 2.95 eV. That study's energy at a charge of 0 isn't plain r²SCAN's, whose self-interaction tends to spread a carrier. The trapped electron's energy is taken from its orbital, as calculated in the same structure without that carrier. Not all of that study's levels are settled.", "At a charge of +1, it has 4 Se at 2.59 Å, where Cd had 4 Se at 2.61 Å. At a charge of 0, with one unpaired electron and 41% of the atoms' spin on one In, it has 4 Se at 2.71 to 2.74 Å, where Cd had 4 Se at 2.61 Å. At a charge of −1, it has 4 Se at 2.78 to 3.18 Å, 2 Be at 3.11 to 3.19 Å and 1 Cd at 3.16 Å, where Cd had 4 Se at 2.61 Å, and lies 0.9 Å off the site.", "With self-interaction taken out, the study in r²SCAN traps an electron 1.06 eV from the conduction-band bottom, at a charge of 0. Methods can differ by half an eV or more on such a carrier, even on one structure.", "The charge 0 is stable by only 0.01 eV, which is within this method's error, so it may not be stable at all. HSE06 often makes so wide a gap too narrow, by a few tenths of an eV or, in the widest, by over 2 eV, so levels may lie further from one edge or both than is given, and one just inside the true gap may be missed."], "on_the_method": {"known_error": "Twenty donors' levels were 0.13 eV from measured ones on average, but the eight deeper than 0.1 eV were 0.3 off and the worst 1.2."}}, "run_times": {"this_property": ["Our DFT code, r²SCAN single point (24 atoms, 25 k-points): 26 s on 4 vCPUs (AMD EPYC).", "Our DFT code, HSE06 single point with band energies (24 atoms, 25 k-points, bands at 2 k-points): 4.1 min on 16 vCPUs (AMD EPYC).", "Our DFT code, r²SCAN single point with band energies (24 atoms, 48 k-points, bands at 4 k-points): 36 s on 4 vCPUs (AMD EPYC).", "Our DFT code, r²SCAN DFPT Γ-point phonons, permittivity and Born charges with their ground state (24 atoms, 32 k-points, further k-points of its own for the field's response): 3.4 min on 16 vCPUs (AMD EPYC).", "pydefect, finite-size charge corrections, 19 runs: 2 to 4 s each on 4 vCPUs, summing to 49 s.", "Its runs, timed or not, include those on the perfect crystal, and the semilocal search for the defect's structures."]}}